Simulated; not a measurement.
{"material": "amorphous Si₇₁Al₂₃Y₆ oxide", "family": "silicate glasses and oxynitrides", "design": {"base": "Si", "second": "Al", "second_percent": 23, "third": "Y", "third_percent": 6, "fourth": null, "fourth_percent": 0, "nitrogen": 0}, "nominal_atomic_percent": {"Al": 8.06, "O": 64.97, "Si": 24.87, "Y": 2.1}, "method": "One cell of this glass, which learned potentials quenched from the melt and DFT then relaxed. One cell's values scatter about the glass's. Springs kept the hot anions from pairing. So fast a quench leaves more disorder than a real glass has, and the composition may really crystallise or unmix. VASP then calculated the cells in r²SCAN+rVV10 at one k-point, without spin. A cell counts as relaxed if no force is over 0.15 eV/Å. A learned potential proposes how the ions follow a strain or a field, and directions in which it slides are pinned. That can leave one cell's modulus a fifth too high. The moduli are Voigt's averages, an upper bound. Neighbours are counted within 1.32 times the cation's usual distance to its three nearest anions, and their means are over the cations. The mean bond length averages each kind of bond's median. The formation energy is from the elements' crystals and molecules, whose runs had their own cutoff and k-meshes, with no correction. The electrons' responses are plain r²SCAN's. The spectrum is of independent electrons on a finer mesh, with the empty bands raised by HSE06's shift. Tauc's line is fitted where α is 30,000 to 200,000 per cm, and no gap is given where it ends well below the cells' lowest transitions. The index is at 633 nm, from ε∞ in a finite field, with that spectrum's dispersion.", "check_against_measurements": {"summary": "Against measurements on dense films and bulk glasses of oxides and oxynitrides, this method's mean error, and its root-mean-square error in a change, were: density 1% low and 5% (45 cases); Young's modulus 18% low and 21% (29 cases); index 1% high and 3% (34 cases); dielectric constant κ 3% low and 37% (76 cases); Tauc gap 13% low and 23% (31 cases, and 1 with no value). Over amorphous materials of all sorts, they were 1% high and 2% for 50 bond lengths, and 1% high and 13% for 53 coordination numbers. No formation energy or thermal conductivity was compared.", "properties": {"density": {"bar": "met", "least_change_taken_as_resolved": "12%"}, "Young's modulus": {"bar": "missed, with an error in a change of 21% (23% among films), against a bar of 11% and 64% for predicting no change", "least_change_taken_as_resolved": "26%"}, "refractive index": {"bar": "missed, with an error in a change of 4.1% among films, against a bar of 3.5% and 19% for predicting no change", "least_change_taken_as_resolved": "7%"}, "dielectric constant κ": {"bar": "missed, with an error in a change of 37% (45% among films), against a bar of 15% and 90% for predicting no change", "least_change_taken_as_resolved": "57%"}, "Tauc gap": {"bar": "missed, with an error in a change of 23%, against a bar of 9% and 39% for predicting no change", "least_change_taken_as_resolved": "26%"}, "mean bond length": {"bar": "missed, with an error in a change of 2.7% among films, against a bar of 2% and 22% for predicting no change", "least_change_taken_as_resolved": "4%"}, "mean coordination number": {"bar": "missed, with an error in a change of 13% (15% among films), against a bar of 10% and 69% for predicting no change", "least_change_taken_as_resolved": "17%"}}}, "atoms_in_the_cell": {"Al": 8, "O": 65, "Si": 25, "Y": 2}, "density_g_per_cm3": 2.472, "youngs_modulus_gpa": 67.96, "mean_coordination": 4.2, "mean_bond_length_angstrom": 1.716, "formation_energy_ev_per_atom": -3.05, "static_dielectric_constant": 4.886, "refractive_index": 1.513, "tauc_gap_ev": 6.866, "bulk_modulus_gpa": 34.359, "shear_modulus_gpa": 29.034, "electronic_dielectric_constant": 2.263, "hse06_gap_between_levels_at_gamma_ev": 6.135, "failures": [], "structure_from_the_learned_potential": {"cubic_cell_side_angstrom": 11.321, "positions_angstrom": {"Al": [[10.976, 10.49, 2.211], [2.457, 1.222, 2.497], [10.962, 1.863, 0.964], [2.625, 1.488, 6.012], [7.865, 10.304, 6.788], [0.199, 8.137, 0.838], [2.948, 8.639, 10.082], [11.188, 5.879, 8.343]], "O": [[7.138, 6.28, 2.855], [11.314, 4.998, 3.214], [6.109, 5.04, 4.958], [9.178, 9.233, 6.964], [0.282, 6.189, 0.886], [4.539, 7.779, 6.647], [4.879, 6.231, 8.847], [4.569, 8.709, 10.728], [9.545, 1.642, 6.393], [6.663, 7.654, 5.122], [2.038, 4.531, 4.871], [4.343, 1.402, 5.855], [8.756, 8.532, 9.413], [1.461, 0.353, 6.617], [2.247, 10.226, 10.08], [1.797, 7.65, 11.188], [5.248, 3.659, 8.305], [7.249, 5.322, 8.739], [8.078, 11.133, 5.204], [6.178, 9.931, 6.462], [2.542, 3.077, 6.764], [2.47, 5.588, 2.603], [1.258, 7.017, 4.416], [10.779, 11.263, 4.758], [4.444, 0.862, 2.789], [5.686, 4.567, 10.737], [0.977, 5.583, 9.641], [10.906, 7.56, 8.132], [9.966, 1.302, 9.012], [9.209, 10.689, 10.822], [5.499, 10.95, 0.507], [4.635, 4.39, 1.795], [3.291, 5.522, 6.936], [1.408, 9.615, 4.881], [8.368, 4.224, 3.81], [2.774, 8.606, 2.896], [0.611, 5.12, 6.971], [5.277, 8.821, 1.934], [2.595, 0.399, 0.934], [9.831, 8.293, 0.475], [7.816, 0.291, 7.908], [6.68, 2.621, 5.296], [2.81, 7.747, 8.597], [11.25, 3.567, 0.939], [6.949, 0.779, 2.425], [2.032, 0.876, 4.303], [0.57, 9.92, 0.726], [2.474, 2.942, 2.169], [9.3, 5.357, 1.609], [0.164, 8.739, 2.718], [7.151, 3.953, 1.515], [9.061, 1.613, 3.703], [9.789, 4.93, 8.594], [10.831, 10.093, 8.901], [5.472, 2.186, 0.631], [7.203, 8.988, 0.154], [9.231, 1.7, 1.094], [4.784, 9.397, 4.459], [9.271, 10.695, 2.351], [4.688, 6.925, 3.656], [2.604, 4.919, 0.21], [0.264, 0.715, 10.812], [8.091, 2.896, 8.267], [8.264, 4.6, 6.385], [0.415, 0.816, 2.202]], "Si": [[7.483, 4.014, 5.124], [1.516, 6.001, 11.035], [9.946, 8.797, 8.311], [5.635, 9.331, 0.41], [1.402, 5.527, 3.794], [1.399, 8.472, 3.762], [8.732, 9.095, 10.931], [5.51, 0.853, 1.532], [5.754, 4.907, 9.166], [6.17, 6.466, 4.127], [7.989, 4.963, 2.421], [4.351, 8.444, 3.161], [5.533, 8.653, 5.76], [8.822, 1.528, 7.888], [1.986, 4.595, 6.496], [5.736, 3.771, 0.788], [10.348, 11.309, 9.841], [8.413, 4.467, 8.025], [9.387, 0.775, 5.038], [10.837, 4.919, 1.661], [1.574, 10.991, 11.282], [3.836, 6.852, 7.795], [8.622, 0.855, 2.302], [3.025, 4.363, 1.695], [1.015, 11.148, 5.18]], "Y": [[4.8, 3.523, 6.347], [5.896, 0.517, 4.672]]}}, "structure_relaxed_by_dft": {"cubic_cell_side_angstrom": 11.279, "positions_angstrom": {"Al": [[10.925, 10.431, 2.187], [2.446, 1.212, 2.515], [10.933, 1.846, 0.956], [2.606, 1.451, 6.045], [7.834, 10.275, 6.763], [0.214, 8.094, 0.82], [2.936, 8.618, 10.017], [11.148, 5.851, 8.307]], "O": [[7.1, 6.249, 2.816], [0.01, 4.955, 3.204], [6.098, 5.031, 4.946], [9.179, 9.233, 6.897], [0.312, 6.16, 0.877], [4.53, 7.714, 6.601], [4.813, 6.232, 8.851], [4.554, 8.663, 10.66], [9.466, 1.694, 6.372], [6.658, 7.644, 5.08], [2.066, 4.485, 4.862], [4.317, 1.393, 5.846], [8.717, 8.515, 9.333], [1.441, 0.314, 6.64], [2.258, 10.213, 10.018], [1.812, 7.621, 11.127], [5.237, 3.69, 8.234], [7.21, 5.363, 8.715], [8.022, 11.117, 5.186], [6.152, 9.886, 6.46], [2.504, 3.039, 6.787], [2.477, 5.578, 2.597], [1.257, 6.974, 4.421], [10.714, 11.239, 4.78], [4.413, 0.844, 2.789], [5.665, 4.557, 10.701], [1.006, 5.549, 9.583], [10.881, 7.532, 8.086], [9.946, 1.318, 8.973], [9.177, 10.648, 10.767], [5.473, 10.895, 0.507], [4.651, 4.38, 1.824], [3.248, 5.493, 6.928], [1.377, 9.57, 4.869], [8.36, 4.229, 3.81], [2.744, 8.575, 2.879], [0.564, 5.08, 6.917], [5.253, 8.759, 1.913], [2.592, 0.399, 0.947], [9.811, 8.244, 0.432], [7.79, 0.293, 7.894], [6.662, 2.611, 5.279], [2.763, 7.757, 8.521], [11.234, 3.546, 0.919], [6.914, 0.784, 2.412], [2.013, 0.869, 4.319], [0.583, 9.875, 0.711], [2.477, 2.933, 2.19], [9.283, 5.343, 1.595], [0.152, 8.689, 2.695], [7.155, 3.904, 1.507], [9.033, 1.628, 3.672], [9.749, 4.923, 8.616], [10.811, 10.06, 8.863], [5.426, 2.176, 0.624], [7.18, 8.937, 0.138], [9.204, 1.686, 1.064], [4.759, 9.369, 4.438], [9.221, 10.644, 2.339], [4.655, 6.892, 3.658], [2.63, 4.891, 0.207], [0.273, 0.719, 10.774], [8.037, 2.907, 8.297], [8.244, 4.588, 6.391], [0.409, 0.795, 2.205]], "Si": [[7.47, 4.005, 5.123], [1.542, 5.97, 10.981], [9.926, 8.777, 8.248], [5.614, 9.278, 0.396], [1.416, 5.486, 3.794], [1.374, 8.425, 3.754], [8.702, 9.051, 10.864], [5.475, 0.843, 1.526], [5.719, 4.92, 9.135], [6.15, 6.447, 4.101], [7.973, 4.939, 2.407], [4.324, 8.407, 3.145], [5.515, 8.619, 5.737], [8.771, 1.55, 7.878], [1.956, 4.551, 6.49], [5.729, 3.752, 0.79], [10.318, 11.278, 9.796], [8.37, 4.474, 8.032], [9.329, 0.804, 5.024], [10.814, 4.892, 1.65], [1.585, 10.957, 11.233], [3.795, 6.831, 7.759], [8.583, 0.854, 2.282], [3.04, 4.346, 1.701], [0.988, 11.1, 5.189]], "Y": [[4.761, 3.519, 6.287], [5.851, 0.507, 4.657]]}}, "run_times": ["melt and quench on the learned potential PET-MAD-S 1.6 (with VASP's single points, to correct its pressure), 6 runs (97 to 100 atoms): 3,152 to 6,128 s each on 4 vCPUs (AMD EPYC, Intel Xeon).", "r²SCAN+rVV10 relaxation in VASP, 6 runs (97 to 100 atoms): 342 to 1,013 s each on 16 vCPUs (AMD EPYC, Intel Xeon).", "r²SCAN response to a field in VASP, 4 runs (100 atoms): 1,465 to 2,550 s each on 16 vCPUs (AMD EPYC).", "r²SCAN+rVV10 force constants in VASP, 4 runs (100 atoms): 510 to 709 s each on 16 vCPUs (AMD EPYC, Intel Xeon).", "r²SCAN+rVV10 elastic constants in VASP, 6 runs (97 to 100 atoms): 761 to 1,887 s each on 16 vCPUs (AMD EPYC, Intel Xeon).", "HSE06 levels in VASP, 4 runs (100 atoms): 156 to 338 s each on 16 vCPUs (AMD EPYC).", "r²SCAN optical spectrum in VASP, 4 runs (100 atoms): 580 to 1,142 s each on 16 vCPUs (AMD EPYC).", "r²SCAN response to a field in VASP (again, by damped steps, as the Born charges had missed their sum rule) (100 atoms): 2,152 s on 16 vCPUs (AMD EPYC)."]}